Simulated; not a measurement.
{"formula": "Ca2CoIrN2", "space_group": "Pmmm", "property": "Bader charges", "method": {"name": "r²SCAN, with Bader's analysis of the density", "program": "our DFT code", "known_error": "In our tests on over 100 crystals, our DFT code's and VASP's mean charges of an element differed by 0.01 e in the median, and by about 0.3 e at most, in perchlorates, where our DFT code's match a calculation with all the electrons."}, "notes": ["Sites are numbered by element in the order of the structure's list, and are given only where an element's atoms differ by 0.05 e or more.", "A Bader charge is not an oxidation state: in a salt it's usually smaller, and in an alloy it also counts how the atoms share the space.", "Our own script averages the atoms' charges, and gives any maximum of the density on a bond between two like atoms of a non-metal or metalloid to those atoms.", "Electrons between the atoms, as in an electride, count as an atom's unless the density has a maximum there.", "The values leave out spin–orbit coupling.", "The remaining notes are on the crystal's structure and ground state.", "r²SCAN can give a metal moments that are too large, or that the real one lacks, and can choose the wrong order."], "caution": "The crystal's structure or ground state is in some doubt; see the notes after the results.", "values": {"mean_charges_e": {"Ca": 1.45, "Co": 0.23, "Ir": -0.2, "N": -1.47}, "charges_of_unlike_sites_e": {"N1": -1.35, "N2": -1.59}, "mean_basin_volumes_Å3": {"Ca": 12.6, "Co": 18.0, "Ir": 24.9, "N": 13.2}}, "structure": {"cell": {"a": 3.564, "b": 3.71, "c": 7.14}, "sites": [["Ca", "2q", 0, 0, 0.2455], ["Co", "1f", 0.5, 0.5, 0], ["Ir", "1h", 0.5, 0.5, 0.5], ["N", "1d", 0.5, 0, 0.5], ["N", "1e", 0, 0.5, 0]], "relaxed_in": "r²SCAN", "starting_structure": "a calculated one from the Open Quantum Materials Database"}, "ground_state": {"method": "r²SCAN", "program": "our DFT code", "energy_above_hull_meV_per_atom": 1, "magnetic_order": "antiferromagnetic"}, "notes_on_the_results": {"notes": ["The remaining notes are on the crystal's structure and ground state.", "Without a U, r²SCAN may turn an insulating nitride with moments into a metal: in our tests HSE06 opened a gap of over 0.3 eV in 12 of 40 such metals.", "Spin–orbit coupling takes the ground state's density of states at the Fermi level from 0.21 to 0.16 per eV per atom."]}, "run_times": {"this_property": ["Our DFT code, r²SCAN single point with Bader charges (12 atoms, 512 k-points, spin-polarised): 32 s on 16 vCPUs (AMD EPYC)."]}}